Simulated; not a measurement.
{"formula": "La6CrO12", "space_group": "R-3", "property": "band gap under pressure", "method": {"name": "r²SCAN, from cells of slightly less and more volume with the shape and atoms relaxed, at 0 K", "program": "dft", "known_error": "In our tests of r²SCAN on nine mostly stiff crystals without moments, the gap's dE/d ln V was on average 1.0 eV from the measured one and its dE/dP 7 meV per GPa, though a soft crystal's error per GPa can be many times that."}, "notes": ["The remaining notes are on the crystal's structure and ground state.", "The gap in r²SCAN is typically 20 to 30% too narrow, by our tests."], "caution": "Some of these results are doubtful; see the notes after them.", "structure": {"cell": {"a": 10.205, "c": 9.884}, "sites": [["La", "18f", 0.0509, 0.2584, 0.65], ["Cr", "3a", 0, 0, 0], ["O", "18f", 0.0393, 0.2289, 0.4057], ["O", "18f", 0.0405, 0.1695, 0.8962]], "relaxed_in": "r²SCAN", "starting_structure": "a guess, made by putting other elements into a known structure and scaling its cell"}, "values": {"gap_slope_with_pressure_meV_per_GPa": -3.1, "gap_slope_with_log_volume_eV": 0.4, "least_direct_gap_slope_with_log_volume_eV": 0.4, "hydrostatic_bulk_modulus_GPa": 128}, "ground_state": {"method": "r²SCAN", "program": "dft", "energy_above_hull_meV_per_atom": 136, "band_gap_eV": 1.15, "magnetic_order": "none"}, "notes_on_the_results": {"notes": ["With 2% less and more volume (steps of 0.02 in ln V), and the shape and atoms relaxed, the pressure changes by +2.67 and −2.44 GPa, which is a bulk modulus of 128 GPa. Each 1% of volume changes a by 0.31% and c by 0.37%.", "The r²SCAN gap changes by −11 meV when squeezed and by +5 meV when stretched, so dE/d ln V is 0.40 eV and dE/dP is −3.1 meV per GPa. The two sides differ, so that slope is rough.", "The gap stays direct, so the least direct gap has nearly the same slope.", "A slope of under 1 eV in the volume is within the method's error, so even its sign is unsure."]}, "run_times": {"this_property": ["r²SCAN relaxation in a fixed cell, 5 runs (19 atoms, 162 k-points): from 10 s (1 step) to 23 s (5 steps) on 16 vCPUs (AMD EPYC), summing to 83 s.", "r²SCAN single point with band energies, 3 runs (19 atoms, 54 k-points, bands at 41 k-points): 8 to 10 s each on 16 vCPUs (AMD EPYC), summing to 27 s.", "Together these used 29 vCPU-minutes."]}}